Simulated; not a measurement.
{"formula": "VCo3", "space_group": "Pm-3m", "property": "surface energy and work function", "of": {"face": "(1 1 1)", "termination": "VCo3, with VCo3 at 2.03 Å beneath it as cut"}, "method": {"name": "r²SCAN on a slab", "program": "dft", "known_error": "In our r²SCAN tests on four faces of Fe and Ni, work functions were 0.25 to 1.0 eV too low, and Fe's mean surface energy matched measurement; other magnets' are untested."}, "notes": ["The slab was started in the crystal's magnetic order, and no other was tried at the face.", "The surface stress is rough: in our test on one face of a metal, it went from 0.8 to 1.9 N/m with the mesh and the thickness.", "The moments are sizes, for each element's outermost atoms, however deep those lie. Each is within a sphere whose radius is about 0.4 of its atom's shortest bond, so a change in that bond at the face changes the value by that alone.", "The cut breaks 28.1 Co–Co (2.48 Å) and 28.1 V–Co (2.48 Å) bonds per nm², for the two new faces together.", "The slab is bare and stoichiometric. A learned potential (PET-OMat) chose its cut and starting positions, from which r²SCAN relaxed it. A reconstruction may have been missed, and no other thickness was tried.", "The remaining notes are on the crystal's structure and ground state.", "r²SCAN puts the magnetic metals Cr, Fe and Co too low in energy beside many of their compounds, so one that has been made can seem unstable, most of all where that element is among its competing phases.", "r²SCAN can give a metal moments that are too large, or that the real one lacks, and can choose the wrong order."], "caution": "The crystal's structure or ground state is in some doubt; see the notes after the results.", "structure": {"cell": {"a": 3.512}, "sites": [["V", "1a", 0, 0, 0], ["Co", "3c", 0, 0.5, 0.5]], "relaxed_in": "r²SCAN", "starting_structure": "a calculated one from the Open Quantum Materials Database", "slab": {"atoms": 24, "thickness_A": 12.2, "surface_cell": {"a": 4.97, "b": 4.97, "gamma": 60.0}}}, "values": {"surface_energy_J_per_m2": 2.41, "work_function_eV": 4.97, "tensile_surface_stress_averaged_over_directions_N_per_m": 1.0, "outer_atoms_move_out_from_slab_middle_A": {"Co": -0.03, "V": -0.02}, "moment_within_spheres_of_topmost_atoms_μB": {"Co": 1.61, "V": 1.7}, "their_moment_within_spheres_in_the_crystal_μB": {"Co": 1.13, "V": 1.11}}, "ground_state": {"method": "r²SCAN", "program": "dft", "energy_above_hull_meV_per_atom": 42, "magnetic_order": "ferrimagnetic"}, "notes_on_the_results": {"notes": ["The remaining notes are on the crystal's structure and ground state.", "Another structure of this formula, one from the Materials Project in space group P6_3/mmc, lies 7 meV per atom below the crystal."]}, "run_times": {"this_property": ["The learned potential PET-OMat, first guess at the structure, which DFT may not use (4 atoms): 7 s on 4 vCPUs (Intel Xeon).", "The learned potential PET-OMat, screening and relaxations of candidate slabs, 3 runs (at most 96 atoms): from 17 s (1 face) to 69 s (8 faces) on 16 vCPUs, summing to 2.0 min.", "r²SCAN relaxation in a fixed cell, 4 runs (spin-polarised, cell with vacuum): from 97 s (24 atoms, 64 k-points, 4 steps) to 21 min (40 atoms, 48 k-points, 5 steps) on 16 vCPUs (AMD EPYC), summing to 33 min.", "r²SCAN single point, 5 runs (spin-polarised): from 73 s (24 atoms, 121 k-points, cell with vacuum) to 7.9 min (40 atoms, 88 k-points, cell with vacuum) on 16 vCPUs (AMD EPYC), summing to 18 min.", "r²SCAN single point, 3 runs (4 atoms, spin-polarised): from 59 s (4,864 k-points) to 3.5 min (4,752 k-points) on 4 vCPUs (AMD EPYC), summing to 6.7 min.", "Together these used 15 vCPU-hours.", "These runs were for 4 cuts of its faces together."]}}